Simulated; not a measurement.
{"formula": "Am2Ge2O7", "space_group": "Fd-3m", "property": "lattice thermal conductivity", "of": {"temperature_K": 600}, "method": {"name": "the phonons' Boltzmann equation with three-phonon, four-phonon and isotope scattering but none by spins, and wave-like tunnelling between branches, on forces from r²SCAN", "program": "The DFT code, phono3py 4.13 and FourPhonon 1.3, with our own scripts for the force constants"}, "notes": ["The crystal is taken as perfectly ordered, and any mixing of its elements on one kind of site, as in a solid solution, would usually lower the conductivity, and greatly if their masses differ widely.", "The conductivity is a mean over directions, for the perfect lattice as it is at 0 K, whether or not that survives to this temperature.", "The force constants were fitted to the forces in 32 randomly displaced supercells, with Born charges found by perturbation theory with PBEsol+U, on the crystal as relaxed in that, with a U of 4 eV on Am.", "The forces are those of the ferromagnetic state that was calculated, at 0 K. Heat that the spins carry is left out, and so is their scattering of phonons. That scattering would lower the lattice's part, above all where the spins are disordered. In our test at 300 K, MnF₂, MnO and MnTe, and NiO and Fe₂O₃ with a U, came out at 0.7 to 1.4 times their measured conductivities, but Cr₂O₃ at 3.4 times.", "The strongest bonds set the cubic forces' share, which says little of a loosely held atom.", "The carriers' medians are weighted by the heat that each mode carries, and that of the free path needn't be the product of the other two. These medians follow whichever modes still carry the heat, so more scattering can raise them.", "Branches are counted from the lowest at each wavevector.", "The phonons' mesh has 343 wavevectors, and a listed mode's share of the heat is that of all its equivalent wavevectors together. The modes nearest Γ also stand for the longer waves that the mesh misses, so their shares, and those of the lowest frequencies, depend on the mesh.", "Tunnelling between branches is in the conductivity, and is left out of the shares of the heat and of the medians.", "The heat capacity and the diffusivity too are the vibrations' alone.", "Am is taken as one isotope, and the defects that radioactive decay leaves in a real crystal, which lower its conductivity, are left out.", "Wavevectors q are in the reciprocal axes of the conventional cell.", "The vibrations are calculated without spin–orbit coupling, which can shift them with such heavy atoms.", "We haven't tested the vibrations of any compound of Np, Pu, Am or Cm against measurement.", "The remaining notes are on the crystal's structure and ground state.", "Nearly all the compounds of Am from which the hull is built are copies of like elements' compounds, so a missing competing phase is likelier than usual.", "A partly filled 5f shell has several states in r²SCAN, and a calculation can end in one that is up to 0.1 eV per atom above the lowest, with another gap and another ranking of the magnetic orders. In our tests against measurement, r²SCAN bound trivalent americium too weakly, by about 0.8 eV for each Am atom, and tetravalent by 0.4. So it can make americium divalent where it really isn't.", "The ground state's moments on americium are the spins alone, without the orbital moments that spin–orbit coupling brings. In trivalent americium, the usual kind, the orbital moment cancels the spin, so americium may really have no moment.", "r²SCAN puts the filled 5f levels of americium too high and the empty ones too low, so the real gap may be much wider than r²SCAN's, as it was by 1.5 to 2 eV in our tests of three dioxides.", "The ground state's two gaps alone don't show whether spin–orbit coupling has inverted the bands.", "With spin–orbit coupling a gap in r²SCAN is usually too narrow, unless the bands are inverted, so it needn't be nearer the real one than the gap without.", "r²SCAN can choose the wrong magnetic order, or give one to a crystal that really has none."], "caution": "Some of these results are doubtful; see the notes after them.", "structure": {"origin_choice": 2, "cell": {"a": 10.105}, "sites": [["Am", "16c", 0, 0, 0], ["Ge", "16d", 0.5, 0.5, 0.5], ["O", "8a", 0.125, 0.125, 0.125], ["O", "48f", 0.4267, 0.125, 0.125]], "relaxed_in": "r²SCAN", "starting_structure": "a guess, made by putting other elements into another crystal's structure, with its cell estimated from like compounds, by learned potentials and a fit to DFT's volumes"}, "values": {"conductivity_W_per_m_K": 4.0, "isotopically_pure_conductivity_W_per_m_K": 4.0, "conductivity_in_100_nm_grains_W_per_m_K": 3.1, "frequency_below_which_heat_is_carried_in_100_nm_grains_cm-1": {"50%": 74, "90%": 247}, "percent_of_heat_by_the_lowest_three_branches_in_100_nm_grains": 47, "lattice_thermal_diffusivity_mm2_per_s": 1.2, "isochoric_heat_capacity_MJ_per_m3_K": 3.3, "heat_carriers": {"median_free_path_nm": 28, "median_speed_km_per_s": 2.6, "median_lifetime_ps": 8.9, "percent_of_heat_capacity_that_carries_half_the_heat": 0.61}, "frequency_below_which_heat_is_carried_cm-1": {"50%": 56, "90%": 216}, "percent_of_heat_by_frequency_cm-1": {"0 to 50": 39, "50 to 100": 34, "100 to 150": 5, "150 to 200": 8, "200 to 250": 7, "250 to 300": 2, "300 to 350": 1, "over 350": 5}, "percent_of_heat_by_branch": {"1": 22, "2": 18, "3": 18, "4": 1, "5": 1, "6": 10, "7 to 66": 31}, "modes_that_carry_the_most_heat": [{"branch": 3, "at": "q = (2/7, 0, 0)", "equivalent_wavevectors": 6, "frequency_cm-1": 53, "speed_km_per_s": 5.2, "lifetime_ps": 22, "percent_of_heat": 8.8}, {"branch": 3, "at": "q = (1/7, 1/7, 1/7)", "equivalent_wavevectors": 8, "frequency_cm-1": 48, "speed_km_per_s": 5.5, "lifetime_ps": 14, "percent_of_heat": 8.6}, {"branch": 1, "at": "q = (1/7, 1/7, 1/7)", "equivalent_wavevectors": 8, "frequency_cm-1": 26, "speed_km_per_s": 3.0, "lifetime_ps": 31, "percent_of_heat": 5.7}, {"branch": 2, "at": "q = (1/7, 1/7, 1/7)", "equivalent_wavevectors": 8, "frequency_cm-1": 26, "speed_km_per_s": 3.0, "lifetime_ps": 31, "percent_of_heat": 5.7}, {"branch": 1, "at": "q = (2/7, 2/7, 0)", "equivalent_wavevectors": 12, "frequency_cm-1": 40, "speed_km_per_s": 2.6, "lifetime_ps": 32, "percent_of_heat": 5.1}, {"branch": 6, "at": "q = (3/7, 1/7, 1/7)", "equivalent_wavevectors": 24, "frequency_cm-1": 83, "speed_km_per_s": 3.9, "lifetime_ps": 7.5, "percent_of_heat": 5.1}, {"branch": 2, "at": "q = (3/7, 1/7, 1/7)", "equivalent_wavevectors": 24, "frequency_cm-1": 47, "speed_km_per_s": 2.5, "lifetime_ps": 12, "percent_of_heat": 3.3}, {"branch": 6, "at": "q = (2/7, 2/7, 0)", "equivalent_wavevectors": 12, "frequency_cm-1": 73, "speed_km_per_s": 4.3, "lifetime_ps": 7.0, "percent_of_heat": 3.2}], "heat_capacity_weighted_anharmonic_linewidth_percent_of_frequency": 4.2, "cubic_forces_at_classical_thermal_displacements_percent_of_harmonic": 18, "four_phonon_percent_of_heat_carrying_phonons_scattering": 7, "tunnelling_percent_of_conductivity": 17}, "ground_state": {"method": "r²SCAN", "program": "dft", "energy_above_hull_meV_per_atom": 0, "magnetic_order": "ferromagnetic"}, "notes_on_the_results": {"notes": ["The conductivity would be 6% higher without four-phonon scattering, and unchanged in the relaxation-time approximation.", "Our own correction for the longest sound waves, which phono3py's mesh samples poorly, gives 14% of the conductivity.", "The grains' walls are taken to scatter every phonon. The conductivity in grains includes 0.68 W/(m K) of tunnelling, which was calculated again with the walls' scattering added to the modes' widths.", "Tunnelling isn't calculated again for the mean values without four-phonon scattering and with one isotope of each element, but is held at 0.68 W/(m K).", "By the fitted force constants, the lowest optical mode at Γ is 64 cm⁻¹, with 99% of its kinetic energy on Am; and the lowest mode of the waves that double the cell, at L, is 64 cm⁻¹, moving the atoms mostly across the wavevector, with 100% of its kinetic energy on Am. A mode can be low because its atoms are heavy, so these shares needn't show which atom is held most loosely.", "At 600 K its phonons are strongly damped. Heat then also shifts their frequencies, which is left out, and can change the value by a third or more.", "A separate calculation of its harmonic spectrum, by frozen waves, found no imaginary mode at its own wavevectors."], "on_the_method": {"known_error": "In our test of r²SCAN near 300 K on 7 crystals with such strongly damped phonons, it was typically a factor of 1.4 from the measured value, and mostly too low. None of those was a metal or a magnet, or held hydrogen."}}, "run_times": {"this_property": ["Drawing of randomly displaced supercells: 1 s on 4 vCPUs (AMD EPYC).", "r²SCAN single point, 34 runs (spin-polarised): from 6.2 min (66 atoms, 24 k-points) to 1.8 h (110 atoms, 16 k-points) on 16 vCPUs, summing to 15 h.", "r²SCAN single point, 2 runs (110 atoms, 50 k-points, spin-polarised): 66 to 67 min each on 32 vCPUs (Intel Xeon).", "PBEsol+U single point, 5 runs (22 atoms, spin-polarised): from 10 s (3×3×3 k-mesh, light settings) to 41 s (4×4×4 k-mesh) on 4 vCPUs (Intel Xeon), summing to 2.0 min.", "PBEsol+U search for the lowest filling of the orbitals, 2 runs (22 atoms, 2×2×2 k-mesh, spin-polarised, light settings): 9 s each on 4 vCPUs (Intel Xeon).", "PBEsol+U relaxation (22 atoms, 4×4×4 k-mesh, spin-polarised, 5 steps): 76 s on 4 vCPUs (Intel Xeon).", "PBEsol+U single point with band energies (22 atoms, 6×6×6 k-mesh, bands at 21 k-points, spin-polarised): 24 s on 16 vCPUs (Intel Xeon).", "PBEsol+U single point with band energies (22 atoms, 6×6×6 k-mesh, bands at 2 k-points, spin-polarised): 62 s on 4 vCPUs (Intel Xeon).", "PBEsol+U DFPT permittivity and Born charges with their ground state (22 atoms, 5×5×5 k-mesh, 6×6×6 k-mesh for the field's response in a reduced basis, spin-polarised): 3.7 min on 16 vCPUs (Intel Xeon).", "phono3py and FourPhonon, phonon Boltzmann transport with three-phonon scattering and randomly sampled four-phonon processes, after a fit of force constants to given forces (22 atoms, 343 three-phonon q-points): 56 s on 16 vCPUs (AMD EPYC).", "Together these used 305 vCPU-hours."]}}